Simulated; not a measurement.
{"formula": "Tl3TaS4", "space_group": "I-43m", "property": "relaxed structure and ground state", "method": {"name": "r²SCAN0", "program": "dft", "in_general": "The crystal is relaxed with density functional theory in a plane-wave PAW code, using r²SCAN0, a hybrid of r²SCAN with a quarter of exact exchange, with spin. DFT starts from a learned potential's guess (PET-MAD or PET-OMat) where that lies near the starting structure, and from the starting structure too where the guess goes far. A few collinear magnetic orders are tried wherever a moment survives, and the relaxation keeps the starting symmetry unless such an order lowers it. All this is at 0 K, for perfectly ordered crystals, without zero-point energy, spin–orbit coupling, a Hubbard U or long-range dispersion forces. Here r²SCAN relaxes each crystal first and searches its magnetic orders. r²SCAN0 then relaxes it again on a coarser k-mesh, and its energy is corrected to the usual mesh by the change that r²SCAN shows between the two. In HSE06, where we tested it, that leaves an error of about 2 meV per atom in an insulator, and up to 20 in a metal. Where both functionals give a crystal no moments and a gap of over 0.15 eV, and r²SCAN shows that the coarser mesh displaces its structure, that is corrected in the same way.", "caveats": ["Spin–orbit coupling, which is left out, may narrow this gap. In our tests on 202 insulators with thallium, pooled over methods from PBE and r²SCAN to hybrids and G₀W₀, it took 0.15 eV off the gap in the median, and up to 1.0."]}, "structure": {"cell": {"a": 7.751}, "sites": [["Tl", "6b", 0, 0.5, 0.5], ["Ta", "2a", 0, 0, 0], ["S", "8c", 0.169, 0.169, 0.169]], "relaxed_in": "r²SCAN0", "starting_structure": "a measured one from the Crystallography Open Database", "before_relaxation": {"space_group": "I-43m", "cell": {"a": 7.67}, "sites": [["Tl", "6b", 0, 0.5, 0.5], ["Ta", "2a", 0, 0, 0], ["S", "8c", 0.18, 0.18, 0.18]]}}, "values": {"volume_Å3_per_atom": 29.1, "density_g_per_cm3": 6.58, "formation_energy_eV_per_atom": -0.86, "band_gap_eV": 4.18, "least_direct_gap_eV": 4.28, "magnetic_order": "none"}, "measured": ["Measured at an unlisted temperature: a = 7.670 Å (Crevecoeur, Acta Crystallographica 17, 757, 1964; COD 2310548). The relaxed volume is 3.2% larger. In the measured cell, the relaxed fractional coordinates put every atom within 0.15 Å of its measured place."], "notes_on_the_results": {"notes": ["Relaxed Tl₃TaS₄: space group I-43m, 8 atoms in the primitive cell, 29.10 Å³ per atom, 6.58 g/cm³", "Neighbours: Tl has 4 S at 3.16 Å [TlS₄, with angles of 72 and 131°]. Ta has 4 S at 2.27 Å [TaS₄ tetrahedron]. S has 1 Ta at 2.27 Å and 3 Tl at 3.16 Å. The shortest Tl–Tl distance is 3.88 Å and Tl–Ta 3.88 Å.", "Formation energy: −0.860 eV per atom, from hcp Tl (space group P6_3/mmc), bcc Ta (space group Im-3m) and orthorhombic S₈ (space group Fddd).", "Magnetism: no moments.", "r²SCAN had relaxed the crystal to 29.06 Å³ per atom.", "Band gap (r²SCAN0): 4.18 eV, indirect, from N to H. The least direct gap is 4.28 eV, at N. Spin–orbit coupling, which is left out, may narrow this gap. In our tests on 202 insulators with thallium, pooled over methods from PBE and r²SCAN to hybrids and G₀W₀, it took 0.15 eV off the gap in the median, and up to 1.0. On this structure r²SCAN's gap is 2.88 eV, and its least direct gap is 2.98 eV."]}, "run_times": {"this_calculation": ["r²SCAN single point, 3 runs (8 atoms): from 7 s (4×4×4 k-mesh, spin-polarised) to 15 s (6×6×6 k-mesh) on 4 vCPUs (Intel Xeon), summing to 30 s.", "r²SCAN relaxation, 2 runs (8 atoms): 7 s (4×4×4 k-mesh, 4 steps) and 9 s (6×6×6 k-mesh, 2 steps) on 4 vCPUs (Intel Xeon 6975P-C).", "r²SCAN0 relaxation (8 atoms, 3×3×3 k-mesh, 4 steps): 18 s on 16 vCPUs (AMD EPYC).", "r²SCAN single point with band energies, 2 runs (8 atoms, 4×4×4 k-mesh): 6 s (bands at 19 k-points) and 13 s (bands at 7 k-points) on 4 vCPUs.", "r²SCAN0 single point (8 atoms, 4×4×4 k-mesh): 10 s on 16 vCPUs (AMD EPYC).", "Together these used 12 vCPU-minutes."]}}